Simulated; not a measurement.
{"property": "core-level binding energies and their shifts (XPS)", "surface": "bare Mo(110)", "species": "Ru(acac)3 (tris(acetylacetonato)ruthenium), adsorbed whole. Its Ru is bonded to 2 Mo of the surface; 4 of its C are each bonded to 1 Mo of the surface; 3 of its O are each bonded to 1 Mo of the surface; 1 of its O is bonded to 3 Mo of the surface; 1 of its O is bonded to 2 Mo of the surface; 2 of its C are each bonded to 2 Mo of the surface. Within the adsorbate 1 Ru–O bond opened.", "structure_from": "r²SCAN+rVV10 in our DFT code relaxed it, after a search with a learned potential. It's a structure in which the adsorbate stays whole, but not the lowest.", "series": ["Core levels after adsorption of compounds of Ru on bare Mo(110), changing the ligands", "Core levels after adsorption of Ru(acac)3 on the close-packed faces of bare metals, changing the metal", "Core levels after adsorption of Ru(acac)3 on the metals, nitrides and oxides that meet in selective deposition, changing the surface"], "slab": "The slab was cut from the bulk crystal, with 4 atomic layers. The lowest 2 are held at the bulk's places. Its pattern was then repeated in a wider cell. Here its cell has 88 Mo, Ru, 15 C, 6 O and 21 H in all, on 1.54 nm², which makes 0.65 of the added species per nm².", "definition": "A binding energy is the energy that takes one electron out of that atom's core shell, with the other electrons relaxed and the nuclei held, as in the main line of an X-ray photoelectron spectrum (XPS). It counts from the Fermi level. For a shift from a gas, the clean face's work function is added. A shift is this line less the other, so that a positive one is a higher binding energy. Its initial-state part is the change in the depth of the shell's Kohn–Sham level without a hole, and its final-state part is the rest, which is negative where the hole is better screened. Satellites, multiplets and vibrations are left out.", "method": "Plane-wave PAW DFT in VASP 6.6.1, in r²SCAN, RPBE and PBEsol, all on that one structure, with a cutoff of 450 eV, real-space projectors, Gaussian smearing of 0.15 eV, a shifted 3×3 mesh, and the Coulomb kernel cut off across the vacuum. The PAW files are Mo_sv, Ru, C, O and H. Each energy is the difference of two self-consistent total energies, with and without the hole (ΔSCF). The hole is spherical and has no spin, and the rest of the core is frozen. The runs have no spin. The electron goes to the Fermi level. Our own classical correction, for a charge and its mirror image with the calculated dipole, takes out the repulsion of the hole's periodic images. Charges are Bader's, from critic2, and count the hole's own. They're only a rough guide to a shift, since a hole makes its atom's basin swell, and the border between two atoms of one element moves easily. So a species' gain of Bader electrons overstates what the hole draws from the slab, most of all where its atom is bonded to the surface. A bond here is a distance within about 0.4 Å of the sum of two covalent radii.", "scale": "The calculation gives only differences, so each functional is made to match one measured line of each element, which no shift depends on: Ru 3d5/2 at 280 eV from the Fermi level in ruthenium (as given by the X-Ray Data Booklet); O 1s at 539.9 eV in H2O gas (as given by Ozaki et al., 2016); C 1s at 290.84 eV in CH4 gas (as given by Wang and Chong, 2025); Mo 3d5/2 at 227.9 eV from the Fermi level in molybdenum (as given by the X-Ray Data Booklet).", "known_errors": "Our lab check was on faces of metals, clean and with atoms or small molecules. r²SCAN missed 19 measured shifts of the substrate's own top atoms by 0.07 eV on average, or 20% of their mean size (RPBE by 0.06 eV and PBEsol by 0.06 eV), and by 0.1 at most, and had the right sign in 15 of the 15 of 0.2 eV or more. It missed 34 binding energies by 0.20 eV on average, or 0.05% (RPBE by 0.26 eV and PBEsol by 0.27 eV), and by 0.7 at most. In a change of those from one species or surface to another it missed by 0.29 eV, or 23% of the changes' mean size. That met our own marks. It had no case like this one, with such a species on this sort of substrate, so these values' errors may be larger. A transition metal's own line in a compound is less sure: r²SCAN missed 6 measured shifts of Ti, Cr, Fe and Co between gases by 0.45 eV on average, or 18% (HSE06 by 0.30 eV). The scale of Ru is set in a metallic crystal, and carries over to other materials less well. On such scales r²SCAN's binding energies of gases were off from measurements by -0.1 to +0.1 eV for Sn, -1.2 to -0.3 eV for Ti, -1.1 to -0.3 eV for Cr, +0.3 to +0.4 eV for Fe and +0.2 to +0.9 eV for Co (at most 0.3%), and no other element was tested. A distance between such a line and another element's has that error too, and shifts between like compounds should be surer. On the molecules by which we chose the PAW files, r²SCAN's shifts differed on average from those of all-electron PySCF, whose whole core relaxes, by 0.34 eV for Ru (5%; 3 molecules; 0.07 eV in the final-state part alone), 0.03 eV for O (2%; 8 molecules; 0.05 eV in the final-state part alone), 0.05 eV for C (1%; 10 molecules; 0.03 eV in the final-state part alone) and 0.17 eV for Mo (3%; 4 molecules; 0.04 eV in the final-state part alone). In tests on Al, Cu or Ru, a line moved by 0.02 eV on average and 0.07 at most with the holes twice as far apart, at the same coverage (6 holes, in PBEsol); by 0.01 eV on average and 0.02 at most with a finer k-mesh (6 holes, in PBEsol); by 0.04 eV on average and 0.14 at most with a cutoff of 600 eV and exact projectors (6 holes, in r²SCAN). At the top of a tall species the holes' distance moved one by 0.11 eV. No thicker slab of a metal was tested. No shift of a surface species from a free molecule was checked against measurements, and such a one also has the error of the face's vacuum level. The lines are for this coverage, and include the field of the species in the other cells. In three PBEsol tests outside metals, a quarter of the coverage moved a line by 0.14 to 0.37 eV, or 14 to 27% of the species' change to the vacuum level. A line also depends on its structure: bonds 0.02 Å shorter moved one molecule's Hf 4f by 0.22 eV.", "doubts_on_the_structure": ["It counts as whole, but has 1 Ru–O bond stretched by over 18%, and so has gone part of the way to a reaction."], "not_calculated": "The lines of 4 further sorts of atom in or beside the species.", "substrate": {"about": "Its own lines are of a hole in a supercell of 64 atoms of the bulk crystal, at the slab's calculated lattice. The scales' crystals have lattices of their own, so even a pure metal's line can differ a little from the one that sets its scale.", "binding_energy_eV": {"Mo 3d5/2": {"r²SCAN": 227.9, "RPBE": 227.9, "PBEsol": 227.9}}, "clean_face's_work_function_eV": {"r²SCAN": 4.63, "RPBE": 4.45, "PBEsol": 4.74}, "work_function_with_the_species_in_r²SCAN_eV": 3.37}, "lines": [{"line": "Ru 3d5/2", "atom": "Ru1", "which_is": "Ru in Ru(acac)3, bonded to 5 O, and to 2 Mo of the surface", "atoms_like_it_with_itself": 1, "bond_lengths_ang": {"O": [1.99, 2.06, 2.08, 2.12, 2.32], "surface Mo": [2.64, 2.7]}, "height_over_the_clean_face's_outermost_heavy_atom_ang": 2.2, "binding_energy_eV": {"r²SCAN": 280.33, "RPBE": 280.22, "PBEsol": 280.23}, "shifts": [{"from": "free RuCp2's Ru bonded to 10 C", "eV": {"r²SCAN": -0.81, "RPBE": -0.99, "PBEsol": -0.75}, "initial-state_part_in_r²SCAN_eV": 2.11, "final-state_part_in_r²SCAN_eV": -2.92}], "in_r²SCAN": {"bader_charge_without_and_with_the_hole_e": [0.84, 0.56], "species'_gain_of_bader_electrons_with_the_hole": 1.04, "correction_for_the_hole's_images_already_included_eV": 0.0}}, {"line": "O 1s", "atom": "O2", "which_is": "O in Ru(acac)3, bonded to C, and to 3 Mo of the surface", "atoms_like_it_with_itself": 1, "bond_lengths_ang": {"C": [1.4], "surface Mo": [2.09, 2.14, 2.23]}, "height_over_the_clean_face's_outermost_heavy_atom_ang": 1.4, "binding_energy_eV": {"r²SCAN": 532.02, "RPBE": 532.06, "PBEsol": 532.28}, "shifts": [{"from": "free H2O's O bonded to 2 H", "eV": {"r²SCAN": -3.24, "RPBE": -3.39, "PBEsol": -2.88}, "initial-state_part_in_r²SCAN_eV": 2.29, "final-state_part_in_r²SCAN_eV": -5.53}], "in_r²SCAN": {"bader_charge_without_and_with_the_hole_e": [-1.18, -0.77], "species'_gain_of_bader_electrons_with_the_hole": 0.73, "correction_for_the_hole's_images_already_included_eV": 0.0}}, {"line": "C 1s", "atom": "C3", "which_is": "C in Ru(acac)3, bonded to O and 2 C, and to Mo of the surface", "atoms_like_it_with_itself": 2, "bond_lengths_ang": {"O": [1.4], "C": [1.46, 1.51], "surface Mo": [2.22]}, "height_over_the_clean_face's_outermost_heavy_atom_ang": 2.2, "binding_energy_eV": {"r²SCAN": 285.21, "RPBE": 285.23, "PBEsol": 285.38}, "shifts": [{"from": "free CH4's C bonded to 4 H", "eV": {"r²SCAN": -1.0, "RPBE": -1.17, "PBEsol": -0.72}, "initial-state_part_in_r²SCAN_eV": 3.27, "final-state_part_in_r²SCAN_eV": -4.27}], "in_r²SCAN": {"bader_charge_without_and_with_the_hole_e": [0.33, -0.61], "species'_gain_of_bader_electrons_with_the_hole": 0.86, "range_of_the_like_atoms'_initial-state_shifts_from_this_one_eV": [0.0, 0.08], "correction_for_the_hole's_images_already_included_eV": 0.0}}, {"line": "C 1s", "atom": "C4", "which_is": "C in Ru(acac)3, bonded to O and 2 C, and to Mo of the surface", "atoms_like_it_with_itself": 2, "bond_lengths_ang": {"O": [1.42], "C": [1.47, 1.51], "surface Mo": [2.36]}, "height_over_the_clean_face's_outermost_heavy_atom_ang": 2.1, "binding_energy_eV": {"r²SCAN": 285.43, "RPBE": 285.45, "PBEsol": 285.62}, "shifts": [{"from": "free CH4's C bonded to 4 H", "eV": {"r²SCAN": -0.78, "RPBE": -0.95, "PBEsol": -0.48}, "initial-state_part_in_r²SCAN_eV": 3.71, "final-state_part_in_r²SCAN_eV": -4.49}], "in_r²SCAN": {"bader_charge_without_and_with_the_hole_e": [0.27, -0.63], "species'_gain_of_bader_electrons_with_the_hole": 0.88, "correction_for_the_hole's_images_already_included_eV": 0.0}}, {"line": "O 1s", "atom": "O5", "which_is": "O in Ru(acac)3, bonded to C and Ru, and to 2 Mo of the surface", "atoms_like_it_with_itself": 1, "bond_lengths_ang": {"C": [1.42], "Ru": [2.32], "surface Mo": [2.17, 2.2]}, "height_over_the_clean_face's_outermost_heavy_atom_ang": 1.8, "binding_energy_eV": {"r²SCAN": 531.71, "RPBE": 531.74, "PBEsol": 531.96}, "shifts": [{"from": "free H2O's O bonded to 2 H", "eV": {"r²SCAN": -3.55, "RPBE": -3.72, "PBEsol": -3.2}, "initial-state_part_in_r²SCAN_eV": 1.92, "final-state_part_in_r²SCAN_eV": -5.47}], "in_r²SCAN": {"bader_charge_without_and_with_the_hole_e": [-1.15, -0.75], "species'_gain_of_bader_electrons_with_the_hole": 0.77, "correction_for_the_hole's_images_already_included_eV": 0.0}}, {"line": "O 1s", "atom": "O6", "which_is": "O in Ru(acac)3, bonded to C and Ru, and to Mo of the surface", "atoms_like_it_with_itself": 3, "bond_lengths_ang": {"C": [1.41], "Ru": [2.06], "surface Mo": [2.08]}, "height_over_the_clean_face's_outermost_heavy_atom_ang": 1.9, "binding_energy_eV": {"r²SCAN": 531.53, "RPBE": 531.58, "PBEsol": 531.78}, "shifts": [{"from": "free H2O's O bonded to 2 H", "eV": {"r²SCAN": -3.74, "RPBE": -3.88, "PBEsol": -3.38}, "initial-state_part_in_r²SCAN_eV": 1.69, "final-state_part_in_r²SCAN_eV": -5.43}], "in_r²SCAN": {"bader_charge_without_and_with_the_hole_e": [-1.09, -0.71], "species'_gain_of_bader_electrons_with_the_hole": 0.76, "range_of_the_like_atoms'_initial-state_shifts_from_this_one_eV": [-0.08, 0.05], "correction_for_the_hole's_images_already_included_eV": 0.0}}, {"line": "C 1s", "atom": "C7", "which_is": "C in Ru(acac)3, bonded to H and 2 C, and to 2 Mo of the surface", "atoms_like_it_with_itself": 2, "bond_lengths_ang": {"H": [1.09], "C": [1.45, 1.46], "surface Mo": [2.52, 2.55]}, "height_over_the_clean_face's_outermost_heavy_atom_ang": 2.2, "binding_energy_eV": {"r²SCAN": 284.35, "RPBE": 284.38, "PBEsol": 284.5}, "shifts": [{"from": "free CH4's C bonded to 4 H", "eV": {"r²SCAN": -1.85, "RPBE": -2.01, "PBEsol": -1.6}, "initial-state_part_in_r²SCAN_eV": 2.34, "final-state_part_in_r²SCAN_eV": -4.19}], "in_r²SCAN": {"bader_charge_without_and_with_the_hole_e": [-0.24, -1.21], "species'_gain_of_bader_electrons_with_the_hole": 0.84, "correction_for_the_hole's_images_already_included_eV": 0.0}}, {"line": "O 1s", "atom": "O8", "which_is": "O in Ru(acac)3, bonded to C and Ru", "atoms_like_it_with_itself": 1, "bond_lengths_ang": {"C": [1.27], "Ru": [2.08]}, "height_over_the_clean_face's_outermost_heavy_atom_ang": 4.2, "doubt": "The hole draws much of an electron from the slab, although it lies over 4 Å above the surface. That state may be weak in a spectrum, whose main line would then lie higher.", "binding_energy_eV": {"r²SCAN": 531.46, "RPBE": 531.4, "PBEsol": 531.55}, "shifts": [{"from": "free H2O's O bonded to 2 H", "eV": {"r²SCAN": -3.81, "RPBE": -4.06, "PBEsol": -3.61}, "initial-state_part_in_r²SCAN_eV": 1.11, "final-state_part_in_r²SCAN_eV": -4.92}], "in_r²SCAN": {"bader_charge_without_and_with_the_hole_e": [-1.15, -0.73], "species'_gain_of_bader_electrons_with_the_hole": 0.93, "correction_for_the_hole's_images_already_included_eV": -0.01}}, {"line": "C 1s", "atom": "C9", "which_is": "C in Ru(acac)3, bonded to O and 2 C", "atoms_like_it_with_itself": 2, "bond_lengths_ang": {"O": [1.27], "C": [1.41, 1.5]}, "height_over_the_clean_face's_outermost_heavy_atom_ang": 5.1, "doubt": "The hole draws much of an electron from the slab, although it lies over 4 Å above the surface. That state may be weak in a spectrum, whose main line would then lie higher.", "binding_energy_eV": {"r²SCAN": 286.0, "RPBE": 285.84, "PBEsol": 285.99}, "shifts": [{"from": "free CH4's C bonded to 4 H", "eV": {"r²SCAN": -0.2, "RPBE": -0.56, "PBEsol": -0.11}, "initial-state_part_in_r²SCAN_eV": 4.07, "final-state_part_in_r²SCAN_eV": -4.27}], "in_r²SCAN": {"bader_charge_without_and_with_the_hole_e": [0.76, -0.42], "species'_gain_of_bader_electrons_with_the_hole": 0.99, "range_of_the_like_atoms'_initial-state_shifts_from_this_one_eV": [0.0, 0.06], "correction_for_the_hole's_images_already_included_eV": 0.0}}, {"line": "Mo 3d5/2", "atom": "Mo10", "which_is": "surface Mo bonded to 10 Mo, and to 2 O and Ru of the species", "atoms_like_it_with_itself": 1, "bond_lengths_ang": {"Mo": "2.68 to 3.21", "species O": [2.09, 2.17], "species Ru": [2.7]}, "height_over_the_clean_face's_outermost_heavy_atom_ang": 0.0, "binding_energy_eV": {"r²SCAN": 228.1, "RPBE": 228.09, "PBEsol": 228.1}, "shifts": [{"from": "the substrate's own line", "eV": {"r²SCAN": 0.21, "RPBE": 0.2, "PBEsol": 0.21}, "initial-state_part_in_r²SCAN_eV": 0.29, "final-state_part_in_r²SCAN_eV": -0.08}], "in_r²SCAN": {"bader_charge_without_and_with_the_hole_e": [0.55, 0.09], "correction_for_the_hole's_images_already_included_eV": 0.0}}, {"line": "Mo 3d5/2", "atom": "Mo11", "which_is": "surface Mo bonded to 10 Mo, and to 2 C and O of the species", "atoms_like_it_with_itself": 1, "bond_lengths_ang": {"Mo": "2.57 to 3.37", "species C": [2.12, 2.48], "species O": [2.14]}, "height_over_the_clean_face's_outermost_heavy_atom_ang": 0.1, "binding_energy_eV": {"r²SCAN": 227.84, "RPBE": 227.83, "PBEsol": 227.83}, "shifts": [{"from": "the substrate's own line", "eV": {"r²SCAN": -0.05, "RPBE": -0.06, "PBEsol": -0.07}, "initial-state_part_in_r²SCAN_eV": 0.03, "final-state_part_in_r²SCAN_eV": -0.08}], "in_r²SCAN": {"bader_charge_without_and_with_the_hole_e": [0.36, -0.09], "correction_for_the_hole's_images_already_included_eV": 0.0}}, {"line": "Mo 3d5/2", "atom": "Mo12", "which_is": "surface Mo bonded to 10 Mo, and to 2 O of the species", "atoms_like_it_with_itself": 1, "bond_lengths_ang": {"Mo": "2.66 to 3.37", "species O": [2.23, 2.58]}, "height_over_the_clean_face's_outermost_heavy_atom_ang": 0.2, "binding_energy_eV": {"r²SCAN": 228.02, "RPBE": 227.98, "PBEsol": 228.0}, "shifts": [{"from": "the substrate's own line", "eV": {"r²SCAN": 0.12, "RPBE": 0.08, "PBEsol": 0.1}, "initial-state_part_in_r²SCAN_eV": 0.34, "final-state_part_in_r²SCAN_eV": -0.22}], "in_r²SCAN": {"bader_charge_without_and_with_the_hole_e": [0.29, -0.12], "correction_for_the_hole's_images_already_included_eV": 0.0}}, {"line": "Mo 3d5/2", "atom": "Mo13", "which_is": "surface Mo bonded to 10 Mo, and to 2 C of the species", "atoms_like_it_with_itself": 3, "bond_lengths_ang": {"Mo": "2.67 to 3.17", "species C": [2.36, 2.41]}, "height_over_the_clean_face's_outermost_heavy_atom_ang": 0.0, "binding_energy_eV": {"r²SCAN": 227.66, "RPBE": 227.66, "PBEsol": 227.66}, "shifts": [{"from": "the substrate's own line", "eV": {"r²SCAN": -0.24, "RPBE": -0.24, "PBEsol": -0.24}, "initial-state_part_in_r²SCAN_eV": -0.16, "final-state_part_in_r²SCAN_eV": -0.08}], "in_r²SCAN": {"bader_charge_without_and_with_the_hole_e": [0.21, -0.24], "range_of_the_like_atoms'_initial-state_shifts_from_this_one_eV": [-0.13, 0.04], "correction_for_the_hole's_images_already_included_eV": 0.0}}], "agreement_of_the_functionals": {"shifts_whose_sign_they_agree_on": 11, "shifts_whose_sign_they_disagree_on": 0, "other_shifts_within_0.1_eV_of_zero_in_one_or_more": 2, "their_mean_span": "0.31 eV, or 21% of the shifts' mean size"}, "clean_face's_top_atoms'_binding_energies_in_r²SCAN_eV": ["Mo bonded to 10 Mo, 0.0 Å deep: 227.71", "Mo bonded to 14 Mo, 2.1 Å deep: 228.03"], "structure": {"about": "In Å, with z along the outward normal. The atoms with lines are numbered, and the rest of the species and the slab's nearest atoms follow.", "cell_ang": [[12.963, 0.0, 0.0], [-6.1, 11.862, 0.0], [0.0, 0.0, 24.0]], "atoms": ["Ru1 0.00 0.00 0.00", "O2 2.85 0.60 -0.81", "C3 -2.75 1.27 0.01", "C4 2.74 -2.30 -0.08", "O5 1.47 -1.76 -0.37", "O6 -1.35 -1.54 -0.21", "C7 -3.31 -0.08 0.06", "O8 -0.32 -0.24 2.04", "C9 -0.06 0.65 2.91", "Mo10 1.61 -0.47 -2.11", "Mo11 4.47 -0.03 -2.05", "Mo12 2.03 2.30 -2.00", "Mo13 3.89 -2.65 -2.11", "C -0.47 0.30 4.31", "C 0.56 1.89 2.68", "C 1.07 2.40 1.48", "C 1.63 3.78 1.45", "O 1.11 1.76 0.36", "H -1.55 0.13 4.33", "H -0.22 1.07 5.03", "H 0.00 -0.64 4.60", "H 0.65 2.54 3.53", "H 0.98 4.42 0.85", "H 2.60 3.78 0.95", "H 1.72 4.21 2.45", "C 2.67 -3.31 1.03", "C 3.90 -1.39 -0.05", "C 3.88 0.07 -0.02", "C 4.32 0.90 1.14", "H 3.62 -3.83 1.14", "H 2.42 -2.81 1.98", "H 1.90 -4.06 0.83", "H 4.72 -1.79 0.53", "H 4.46 1.94 0.82", "H 5.27 0.53 1.52", "H 3.57 0.88 1.95", "C -3.35 2.27 0.97", "O -1.36 1.45 -0.04", "C -2.72 -1.40 0.03", "C -3.20 -2.39 1.06", "H -2.99 2.07 1.99", "H -4.44 2.23 0.96", "H -3.04 3.28 0.71", "H -4.29 -0.08 0.54", "H -4.29 -2.38 1.13", "H -2.89 -3.40 0.78", "H -2.77 -2.15 2.04", "Mo -0.71 1.74 -1.99", "Mo -1.01 -1.04 -2.20", "Mo 1.27 -3.14 -2.06", "Mo -3.38 1.17 -2.12", "Mo -3.73 -1.51 -2.01", "Mo 6.95 0.64 -2.18", "Mo 2.40 4.93 -2.14", "Mo 2.81 -1.55 -4.28", "Mo 0.49 0.63 -4.28", "Mo 5.48 -1.04 -4.34", "Mo 3.54 -5.34 -2.15", "Mo 0.86 3.30 -4.27", "Mo 5.10 -3.72 -4.32", "Mo 4.72 2.86 -2.17", "Mo 3.14 1.15 -4.26", "Mo 6.66 -2.09 -2.19", "Mo -1.44 -3.72 -2.15", "Mo 3.15 -7.97 -2.16", "Mo 2.42 -4.25 -4.30", "Mo 0.14 -2.09 -4.30", "Mo -0.27 4.38 -2.17", "Mo 5.82 1.68 -4.28", "Mo 3.54 3.84 -4.27", "Mo 6.21 -4.78 -2.18"]}, "run_times": ["the ground state of a slab in VASP, in PBEsol and then RPBE and then r²SCAN (131 atoms): 7,927 s on 16 vCPUs (AMD EPYC).", "a core hole of a slab in VASP, in PBEsol and then RPBE and then r²SCAN, 13 runs (131 atoms): 4,807 to 10,972 s each on 16 vCPUs (AMD EPYC, Intel Xeon)."]}